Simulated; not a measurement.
{"formula": "BaPdS2", "space_group": "Cmcm", "property": "doping limits", "method": {"name": "r²SCAN+rVV10 supercells of the charged native defects, at one k-point, corrected for their size, and set against HSE06's band edges", "program": "VASP 6.6.1, with our DFT code for the band edges and the permittivity, and pydefect 0.10.1 for the correction", "known_error": "Where two crystals' limits differed by 0.75 eV or more, the one with the lower value had reached the higher measured carrier density in 26 of 26 p-type pairs, mostly against three oxides, and 36 of 47 n-type ones, and in wide gaps the limits can be too hopeful by 0.7 eV or more."}, "notes": ["A limit is the Fermi level at which the first of these native defects costs nothing, and says nothing of whether a dopant dissolves or is shallow."], "caution": "The crystal's structure or ground state is in some doubt; see the notes after the results.", "structure": {"cell": {"a": 6.782, "b": 10.663, "c": 5.6}, "sites": [["Ba", "4c", 0, 0.3496, 0.25], ["Pd", "4a", 0, 0, 0], ["S", "8g", 0.2374, 0.0965, 0.25]], "relaxed_in": "r²SCAN+rVV10", "starting_structure": "a calculated one from the Materials Project"}, "values": {"host_band_gap_eV": 1.19, "p_type_limit_above_valence_band_eV": -0.35, "n_type_limit_below_conduction_band_eV": -0.44, "growth_for_these_limits": "the best for each doping", "are_only_lower_bounds": true}, "ground_state": {"method": "r²SCAN+rVV10", "program": "our DFT code", "energy_above_hull_meV_per_atom": 15, "magnetic_order": "none"}, "notes_on_the_results": {"notes": ["The limits are from vacancies of Ba, Pd and S; interstitial Ba, Pd and S; the antisites S on Ba, S on Pd, Ba on S and Pd on S. Net charges are in brackets, with any spin. With its electrons paired, each is taken at its usual charges, or, if it has none, at growing charges of both signs, up to one that is too great for it, and beyond 4 only as far as its ions' full charges lead. Unpaired electrons are tried where one of those states has a level for them. A listed state needn't be the defect's stable one anywhere in the gap, and at a high charge may include carriers that the host traps beside it. The supercell has 48 atoms, and its images lie 10.7 Å apart. There, at one mean-value k-point, away from Γ, VASP relaxed 51 defect structures with PBEsol, and then, with r²SCAN+rVV10, each defect's best at each charge that it held. A relaxation stops, often at its first step in the second functional, once it is predicted to gain under 4 meV more in the first or 8 meV in the second, and that gain is counted. One that runs out of steps may have up to 50 meV left. The size correction (after Kumagai and Oba) uses a static permittivity of 10 to 27 by axis, from our DFT code's perturbation theory with r²SCAN. That functional gives this crystal a direct gap of only 0.32 eV, so the permittivity is a rough one, from a coarse k-mesh that avoids the points of high symmetry.", "Aligned by the mean electrostatic potential, HSE06's valence-band top lies 0.67 eV below r²SCAN+rVV10's, and its conduction-band bottom 0.24 eV above r²SCAN+rVV10's, whose gap is 0.28 eV with the supercell's settings. The chemical potentials are bounded by the crystal's competing phases, calculated in our DFT code with r²SCAN+rVV10 at 0 K. Any lower form of its own formula is ignored. These energies put the crystal 15 meV per atom above its competing phases of other formulas, which is within the functional's error, so it is taken as level with them, which narrows the chemical potentials' range or fixes them.", "p-type limit: −0.35 eV, counted from the valence-band top into the gap, and so inside the band. Only with the Fermi level there would interstitial Pd (2+) cost nothing. This is with chemical potentials, counted from the elements at 0 K, of −4.57 eV for Ba, −0.62 eV for Pd and −0.32 eV for S, in equilibrium with solid BaS from the Materials Project, solid PdS from the Materials Project and solid BaPd₂S₄ from the Materials Project.", "In that growth, with the Fermi level at the valence-band top, the formation energies, in the order in which the donors would pin it, are 0.70 eV for interstitial Pd (2+), 1.83 eV for interstitial Ba (2+), 1.42 eV for the S vacancy (+, spin 1/2), 3.37 eV for Ba on S (2+), 1.69 eV for interstitial Pd (+, spin 1/2) and 2.92 eV for interstitial Ba (+, spin 1/2). Interstitial Pd (2+) has 4 S at 2.38 Å, and 2 Ba atoms have moved 0.8 Å away from it.", "n-type limit: −0.44 eV, counted from the conduction-band bottom into the gap, and so inside the band. Only with the Fermi level there would the Pd vacancy (2−) cost nothing. This is with chemical potentials, counted from the elements at 0 K, of −4.05 eV for Ba, −0.09 eV for Pd and −0.85 eV for S, in equilibrium with solid BaS from the Materials Project, solid PdS from the Materials Project and solid Pd₁₆S₇ from the Materials Project.", "In that growth, with the Fermi level at the conduction-band bottom, the formation energies, in the order in which the acceptors would pin it, are 0.88 eV for the Pd vacancy (2−), 1.31 eV for the Ba vacancy (2−), 2.47 eV for interstitial S (3−, spin 1/2), 3.35 eV for S on Ba (4−), 1.72 eV for interstitial S (2−), 1.73 eV for S on Pd (2−), 2.66 eV for S on Ba (3−, spin 1/2), 2.12 eV for S on Ba (2−), 1.60 eV for interstitial S (−, spin 1/2) and 2.27 eV for Pd on S (−, spin 1/2). Where a defect costs more at a greater charge, by these energies it never takes that charge with the Fermi level in the gap. Around the Pd vacancy (2−), its 4 nearest S (at first 2.37 Å away) move about 0.25 Å outwards, and its 2 nearest Pd (at first 2.80 Å away) move about 0.15 Å inwards.", "The S vacancy (2+), S on Ba (2+), S on Ba (+), S on Pd (2+), S on Pd (+), Ba on S (4+), Ba on S (3+), Pd on S (2+) and Pd on S (+) are left out, since each doesn't hold that charge here, and takes electrons from the valence band or from distant atoms. The S vacancy (2−), the S vacancy (−), S on Pd (4−), S on Pd (3−), Ba on S (2−), Ba on S (−), Pd on S (2−), Pd on S (4−) and Pd on S (3−) are left out, since each doesn't hold that charge here, and gives electrons to the conduction band or to distant atoms. Whether a defect holds a charge was tested only in PBEsol or r²SCAN, so a state that is left out might be held with the Fermi level between r²SCAN's band edge and HSE06's. Both limits lie beyond r²SCAN's own band edges, so such a state could pin the Fermi level sooner. Pd on Ba wasn't calculated, being neutral at the ions' usual charges. But such an added ion may take another charge, so a limit may be too hopeful. A hole or an electron in a wide orbital that is made of a band's own states is taken to move with that band's edge from r²SCAN to HSE06. The formation energies above include that change, which is 0.24 eV for interstitial Ba (+, spin 1/2), 0.24 eV for interstitial Pd (+, spin 1/2), 0.48 eV for interstitial S (3−, spin 1/2), 0.48 eV for S on Ba (4−), 0.24 eV for S on Ba (3−, spin 1/2) and 0.24 eV for Pd on S (−, spin 1/2).", "A separate study of the Pd vacancy found a state at a charge of +2 that isn't counted here. In the same growth it would put the p-type limit at −0.15 eV, so the one that is given may be too hopeful.", "The remaining notes are on the crystal's structure and ground state.", "In r²SCAN+rVV10, a gap as narrow as this crystal's is often half the real one, or less."]}, "run_times": {"this_property": ["Our DFT code, r²SCAN single point, 2 runs (8 atoms): 9 s (48 k-points) and 11 s (192 k-points) on 4 vCPUs (AMD EPYC).", "Our DFT code, r²SCAN single point with band energies, 3 runs (8 atoms): from 6 s (105 k-points, bands at 4 k-points) to 20 s (120 k-points, bands at 108 k-points) on 4 vCPUs (AMD EPYC), summing to 37 s.", "Our DFT code, HSE06 single point with band energies (8 atoms, 105 k-points, bands at 1 k-point): 78 s on 16 vCPUs (AMD EPYC).", "Our DFT code, r²SCAN DFPT permittivity and Born charges with their ground state (8 atoms, 48 k-points): 3.3 min on 4 vCPUs (AMD EPYC).", "Our DFT code, r²SCAN DFPT Γ-point phonons with their ground state (8 atoms, 48 k-points): 5.0 min on 16 vCPUs (AMD EPYC).", "pydefect, finite-size charge corrections, 70 runs: 2 to 3 s each on 4 vCPUs, summing to 2.4 min.", "Its runs, timed or not, include those on the perfect crystal, and any on an element, but not those behind its hull of competing phases."]}}